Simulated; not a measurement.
{"layers_of": "EtCp", "formula": "C7H9", "series": "Only the coverage changes.", "abbreviations": {"EtCp": "ethylcyclopentadienyl, C7H9"}, "face": "Ni(111)", "about": "Part of a network of reactions for the thermal atomic layer deposition of Ni on itself. The slab was cut from the crystal at rev-vdW-DF2's lattice (a = 3.497 Å), and is 6.1 Å thick, with its lowest 50% of atoms held. It's a magnet in rev-vdW-DF2, with up to 0.7 μB on an atom, and the learned potentials that proposed its structures take no spin. In rev-vdW-DF2's tests of this slab with Cl, CO and an adatom, a finer k-mesh than the energies' moved an energy of adsorption by up to 0.01 eV (0.8%), a wider cell (where the site was the same) by 0.007 eV (0.4%), and more held layers by 0.01 eV (0.6%), where the percentages are of those energies' mean size. r²SCAN+rVV10 makes the clean slab a stronger magnet than rev-vdW-DF2 does (0.81 μB an atom against 0.65), and can stand apart on it: counted from CH₄ and H₂, it puts a C atom 0.48 eV higher, against at most 0.13 on the pure metals without spin.", "method": "Plane-wave PAW DFT in our DFT code. rev-vdW-DF2 made the structures and vibrations, from starts that learned potentials proposed, and r²SCAN+rVV10, optB88-vdW and RPBE are single points on those structures. optB88-vdW is close kin to rev-vdW-DF2, so their agreement shows little. RPBE has no dispersion, so it binds large fragments too weakly, to the slab and to each other. A star marks what is adsorbed. Energies are electronic, with no zero-point energy unless they say so. PET-MAD ran with D3 dispersion. The slab is Ni64, with its lowest 32 atoms held, in a cell of 0.85 nm² by 27.5 Å, with a dipole correction. Its k-mesh is 2×2 shifted for structures and 3×3 shifted for energies, which are extrapolated from a Gaussian smearing of 0.2 eV. Each energy had a search for lower electronic states. rev-vdW-DF2's also tested for a magnet, and the other methods have spin only where it found one. Each layer is the lowest that was found with every copy whole and touching the slab, and with no atom of the slab over about 1.8 Å from its site. It has to repeat with the cell, so an order that doesn't fit is missed. Copies may not come within bonding distance, of about 1.25 single bonds, except by metal, Si or B atoms, or as bare P. Nothing here tests a layer against breaking up, or against a compound of the film. The cell holds only a few copies, and some counts can't pack evenly in it. So where the binding jumps, and by how much, depends on the cell as well as on the ligand. ", "known_errors": ["Against 9 binding energies of H, O and small molecules on Ru, Rh and Ir, derived from measurements, the mean absolute error was 0.33 eV (29% of the mean size) in rev-vdW-DF2, 0.49 (43%) in r²SCAN+rVV10, 0.33 (29%) in optB88-vdW and 0.29 (25%) in RPBE. In rev-vdW-DF2, all of them were too strong. RPBE's error is mostly that of NH₃ and two alkanes, which it binds too weakly or not at all. In rev-vdW-DF2, 7 differences between them of over 0.2 eV (0.61 on average) were 25% off, and 100% had the right sign. So rev-vdW-DF2 missed our pass mark (0.2 eV and 25%, with differences under 50% off and 85% right in sign). Trends between faces are barely tested. No measured case had a halogen, a precursor or a large ligand, or was on Mo or a compound.", "Against the 7 densest layers seen in vacuum on Ru and Rh, the mean absolute error was 0.10 of a layer (17% of the mean size) in rev-vdW-DF2, 0.14 (23%) in r²SCAN+rVV10, 0.10 (17%) in optB88-vdW and 0.08 (14%) in RPBE. Ours end where one more molecule binds by under 30 kT, partly at assumed temperatures, and Cl's and Br's were 56% and 31% too dense in rev-vdW-DF2, though slow sticking may limit the measured ones. Against 2 measured falls of binding with coverage on Ru, the mean absolute error was 0.18 eV (41% of the mean size) in rev-vdW-DF2, 0.15 (34%) in r²SCAN+rVV10, 0.18 (40%) in optB88-vdW and 0.07 (16%) in RPBE. So rev-vdW-DF2 met our pass mark (20% in the layers, and 0.2 eV and 50% in the falls). No measured case was of a large ligand, or on Mo or a compound.", "For 42 random fragments and faces, a search twice as long from another seed differed by 0.010 eV a copy on average over 216 counts (4% of their mean change with coverage), and 0.24 at worst, where no atom of the slab had moved by over 0.8 Å. Where one had, it was 0.037 eV a copy on average over 69 counts (11% of their mean change with coverage), and 0.23 at worst.", "In 54 random cases with no spin in the narrower cells, VASP's r²SCAN+rVV10 gave the changes in a copy's mean energy with coverage within 0.011 eV of this program's on average (2.4% of their mean size), and 0.05 eV at worst."], "search": "At each count the learned potential PET-MAD began 64 to 112 relaxations, of ordered and random arrangements and of changes to the lowest. Another learned potential also ranked the lowest, with short anneals. DFT relaxed up to 5 of each count, and a lower one may exist.", "reaction": "7 CH4(g) → (EtCp)* + 9.5 H2(g)", "how_to_read": "A further copy's energy is the mean for those added since the row before. Structures have z from the clean slab's highest atom, and leave out H. Distances between copies leave out H.", "clean_face_in_rev-vdW-DF2": {"sides_Å": [[9.89, 0.0], [-4.95, 8.57]], "repeats_of_its_smallest_cell": 16, "work_function_eV": 5.33, "highest_atoms_Å": "Ni 1.24 0.71 -2.00; Ni 0.00 2.85 -2.00; Ni -1.23 5.00 -2.00; Ni -2.47 7.14 -2.00; Ni 3.71 0.71 -2.00; Ni 2.48 2.85 -2.00; Ni 1.24 4.99 -2.00; Ni 0.00 7.14 -2.00; Ni 6.18 0.71 -2.00; Ni 4.95 2.85 -2.00; Ni 3.71 4.99 -2.00; Ni 2.48 7.14 -2.00; Ni 8.66 0.71 -2.00; Ni 7.42 2.85 -2.00; Ni 6.18 4.99 -2.00; Ni 4.95 7.14 -2.00; Ni 0.00 0.00 0.00; Ni -1.23 2.14 0.00; Ni -2.47 4.28 0.00; Ni -3.71 6.42 0.00; Ni 2.47 0.00 0.00; Ni 1.24 2.14 0.00; Ni 0.00 4.28 0.00; Ni -1.23 6.42 0.00; Ni 4.95 0.00 0.00; Ni 3.71 2.14 0.00; Ni 2.47 4.28 0.00; Ni 1.24 6.42 0.00; Ni 7.42 0.00 0.00; Ni 6.18 2.14 0.00; Ni 4.95 4.28 0.00; Ni 3.71 6.42 0.00"}, "layers": [{"copies": 1, "per_nm²": 1.2, "each_further_copy_eV": {"rev-vdW-DF2": 5.2, "r²SCAN+rVV10": 5.96, "optB88-vdW": 5.27, "RPBE": 7.75, "range": "2.55 eV, 42% of their mean size (0.76 eV without RPBE)", "signs": "agree"}, "in_rev-vdW-DF2": {"copies_by_their_bonds": {"C to 1 Ni (×5)": 1}, "bonds_to_the_slab_Å": {"C–Ni": "1.99 to 2.11"}, "mean_bader_charge_e": -0.3, "work_function_eV": 4.15, "moment_of_the_cell_μB": {"clean": 41.45, "with_it": 40.2}, "largest_move_of_a_slab_atom_Å": 0.14, "structure_Å": "C 4.44 4.00 4.39; C 4.16 3.81 2.89; C 5.24 4.44 2.04; C 5.41 5.91 2.00; C 6.82 6.23 2.04; C 7.57 4.97 2.04; C 6.61 3.89 2.01"}}, {"copies": 2, "per_nm²": 2.4, "each_further_copy_eV": {"rev-vdW-DF2": 5.62, "r²SCAN+rVV10": 6.37, "optB88-vdW": 5.65, "RPBE": 8.6, "range": "2.98 eV, 45% of their mean size (0.75 eV without RPBE)", "signs": "agree"}, "mean_of_all_copies_eV": {"rev-vdW-DF2": 5.41, "r²SCAN+rVV10": 6.16, "optB88-vdW": 5.46, "RPBE": 8.17}, "in_rev-vdW-DF2": {"copies_by_their_bonds": {"C to 1 Ni (×5)": 2}, "bonds_to_the_slab_Å": {"C–Ni": "1.98 to 2.11"}, "to_the_nearest_other_copy_Å": "3.45", "mean_bader_charge_e": -0.41, "work_function_eV": 3.65, "moment_of_the_cell_μB": {"clean": 41.45, "with_it": 39.11}, "largest_move_of_a_slab_atom_Å": 0.14, "structure_Å": "C 7.95 4.58 4.40; C 8.25 4.75 2.90; C 7.18 4.13 2.03; C 7.00 2.66 1.99; C 5.60 2.35 2.04; C 4.85 3.61 2.04; C 5.82 4.68 2.00; C -0.51 -0.30 4.40; C -0.82 -0.48 2.90; C 0.26 0.14 2.03; C 1.62 -0.43 1.99; C 2.59 0.64 2.04; C 1.86 1.91 2.04; C 0.45 1.60 1.99"}}, {"copies": 3, "per_nm²": 3.5, "each_further_copy_eV": {"rev-vdW-DF2": 7.13, "r²SCAN+rVV10": 7.77, "optB88-vdW": 7.09, "RPBE": 10.07, "range": "2.98 eV, 37% of their mean size (0.68 eV without RPBE)", "signs": "agree"}, "mean_of_all_copies_eV": {"rev-vdW-DF2": 5.98, "r²SCAN+rVV10": 6.7, "optB88-vdW": 6.0, "RPBE": 8.81}, "in_rev-vdW-DF2": {"copies_by_their_bonds": {"C to 1 Ni (×4); C to 2 Ni": 2, "C to 1 Ni (×2); C to 3 Ni; H to 1 Ni": 1}, "bonds_to_the_slab_Å": {"C–Ni": "1.97 to 2.35", "H–Ni": "1.74"}, "to_the_nearest_other_copy_Å": "3.09 to 3.23", "mean_bader_charge_e": -0.45, "work_function_eV": 3.5, "moment_of_the_cell_μB": {"clean": 41.45, "with_it": 38.15}, "largest_move_of_a_slab_atom_Å": 0.22, "structure_Å": "C 4.95 -0.07 4.62; C 4.14 -0.15 3.32; C 4.86 0.54 2.17; C 6.31 0.39 1.94; C 6.88 1.74 1.86; C 5.80 2.70 1.90; C 4.54 1.96 1.99; C 6.06 5.80 5.53; C 5.11 5.59 4.35; C 5.29 6.64 3.29; C 6.32 6.67 2.31; C 6.33 8.00 1.70; C 5.18 8.71 2.28; C 4.61 7.86 3.26; C -0.06 4.39 4.52; C -0.53 4.02 3.10; C 0.47 4.42 2.05; C 1.71 3.64 1.92; C 2.85 4.54 1.92; C 2.34 5.90 1.87; C 0.89 5.83 1.96"}}, {"copies": 4, "per_nm²": 4.7, "each_further_copy_eV": {"rev-vdW-DF2": 8.89, "r²SCAN+rVV10": 9.48, "optB88-vdW": 8.58, "RPBE": 11.16, "range": "2.58 eV, 27% of their mean size (0.90 eV without RPBE)", "signs": "agree"}, "mean_of_all_copies_eV": {"rev-vdW-DF2": 6.71, "r²SCAN+rVV10": 7.39, "optB88-vdW": 6.65, "RPBE": 9.4}, "in_rev-vdW-DF2": {"copies_by_their_bonds": {"C to 2 Ni; H to 1 Ni": 2, "C to 1 Ni; C to 3 Ni; H to 1 Ni": 1, "C to 1 Ni (×4); C to 2 Ni": 1}, "bonds_to_the_slab_Å": {"C–Ni": "1.95 to 2.35", "H–Ni": "1.68 to 1.72"}, "to_the_nearest_other_copy_Å": "3.06 to 3.16", "mean_bader_charge_e": -0.37, "work_function_eV": 3.83, "moment_of_the_cell_μB": {"clean": 41.45, "with_it": 39.24}, "largest_move_of_a_slab_atom_Å": 0.19, "structure_Å": "C 3.42 6.52 6.42; C 4.29 5.72 5.46; C 4.41 6.30 4.08; C 4.06 7.64 3.69; C 4.51 7.87 2.41; C 5.09 6.63 1.87; C 4.99 5.68 3.00; C 1.55 3.35 6.31; C 1.27 3.92 4.92; C 1.73 3.05 3.79; C 1.42 1.65 3.65; C 1.97 1.18 2.49; C 2.68 2.28 1.81; C 2.50 3.43 2.70; C 7.50 3.09 6.18; C 7.88 1.93 5.25; C 7.49 2.22 3.83; C 6.14 2.21 3.38; C 6.07 2.79 2.11; C 7.43 3.22 1.72; C 8.28 2.77 2.82; C -1.03 6.93 4.63; C -1.68 6.50 3.30; C -0.75 6.76 2.13; C -0.17 8.11 1.99; C 1.28 8.00 1.87; C 1.61 6.58 1.92; C 0.37 5.83 1.92"}}], "denser_layers": "The search stopped once further copies bound over 3.5 eV more weakly than a lone one on PET-MAD. Beyond 3 in the cell further copies bind over 3.5 eV more weakly than a lone one in rev-vdW-DF2, so those rows are forced packings. A real layer may saturate well before that.", "whether_the_methods_agree_on_further_copies": {"margin_eV": 0.05, "on_each_member's_sign": {"agree": 4, "disagree": 0}, "on_each_pair's_order": {"agree": 6, "disagree": 0}}, "run_times": ["a search for a fragment's layers with the learned potential PET-MAD (144 atoms): 4,896 s on 16 vCPUs (Intel Xeon).", "anneals by molecular dynamics, and relaxations with a learned potential, and not DFT, 4 runs (80 to 128 atoms): 79 to 141 s each on one shared H100.", "relaxations with a learned potential, and not DFT, 4 runs (80 to 128 atoms): 2 to 3 s each on one shared H100.", "rev-vdW-DF2 relaxation of a slab in our DFT code, 19 runs (64 to 128 atoms): 78 to 994 s each on 16 vCPUs (AMD EPYC, Intel Xeon).", "rev-vdW-DF2 single point on a slab in our DFT code, with a search for lower electronic states, 4 runs (64 to 96 atoms): 159 to 412 s each on 16 vCPUs (AMD EPYC, Intel Xeon).", "r²SCAN+rVV10 single point on a slab in our DFT code, with a search for lower electronic states, 3 runs (64 to 96 atoms): 476 to 1,005 s each on 16 vCPUs (AMD EPYC, Intel Xeon).", "optB88-vdW single point on a slab in our DFT code, with a search for lower electronic states, 3 runs (64 to 96 atoms): 226 to 268 s each on 16 vCPUs (AMD EPYC).", "RPBE single point on a slab in our DFT code, with a search for lower electronic states, 3 runs (64 to 96 atoms): 142 to 417 s each on 16 vCPUs (AMD EPYC, Intel Xeon).", "rev-vdW-DF2 single point on a slab in our DFT code, with a search for lower electronic states, 2 runs (112 to 128 atoms): 126 to 136 s each on 32 vCPUs (AMD EPYC, Intel Xeon).", "r²SCAN+rVV10 single point on a slab in our DFT code, with a search for lower electronic states, 2 runs (112 to 128 atoms): 372 to 394 s each on 32 vCPUs (AMD EPYC, Intel Xeon).", "optB88-vdW single point on a slab in our DFT code, with a search for lower electronic states, 2 runs (112 to 128 atoms): 139 to 205 s each on 32 vCPUs (AMD EPYC, Intel Xeon).", "RPBE single point on a slab in our DFT code, with a search for lower electronic states, 2 runs (112 to 128 atoms): 113 to 181 s each on 32 vCPUs (AMD EPYC, Intel Xeon)."]}